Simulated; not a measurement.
{"material": "amorphous SiO₂/largely crystalline HfO₂ with an oxide layer of P", "family": "dipole layers between amorphous silica and largely crystalline hafnia", "design": {"dopant": "P", "codopant": null, "share": 50}, "added_cations_1e14_per_cm2": {"P": 7.26}, "method": "Learned potentials made this structure. NEP89 quenched the two films, and PET-MAD relaxed them, and then, with every mass set to 25 u, melted the middle of the stack at 5000 K, held it at 3200 K for 4.5 ps, cooled it to 1400 K in 9 ps and then to 100 K, and relaxed it. r²SCAN at 500 eV (PAW, Γ point, dipole correction) then relaxed it for up to 12 steps, towards 0.12 eV/Å. Atoms tagged 0 stayed where the potentials put them, and those tagged 2 moved as one body. The undoped stacks' and crystalline oxides' values were calculated beforehand in the DFT code, with the same PAW files. A threshold shift is the vacuum step of a blank, which is the same stack with a layer of HfO₂, less this stack's. In trials with P alone, no chain of bonds joined the silica to the hafnia in 3 of 16 cells. The shift of such a cell is that of two separate faces with the oxide between them, and not of a bonded gate stack.", "check_against_measurements": "This method missed its check: for six elements, differences between mean shifts were 0.32 V off, where 0.25 was allowed and predicting no change gives 0.44. That supports a large change's direction, and not its size. The other quantities are unchecked. No measured shift was compared for P.", "limits": "There is no silicon channel, gate metal or fixed charge, and the layer was put at the interface by hand. The potentials have no explicit long-range electrostatics. PET-MAD's energies favour large dipoles more than r²SCAN's do, so it probably exaggerates differences between layers. The slab's free faces can set its gap. The melt's height is fixed by an assumed volume for each oxide, which the added thickness mostly repeats.", "note": "This is one small glass. Its step scatters from glass to glass by 0.6 to 1.2 V, depending on the layer, so only the mean of many is a prediction. A state's shares are as the DFT code divides it among the atoms, and another division would give other shares.", "zero_of_the_shifts": "The blank only adds HfO₂ to HfO₂, which should shift nothing, yet its vacuum step lies 0.26 ± 0.05 V from that of the stack with no layer, for an unknown cause. So the zero of these shifts is unsure by about that much, and those from the blank were mostly more negative than the measured ones.", "threshold_shift_of_all_cells_V": {"mean": -0.386, "standard_error": 0.126, "cells": 123, "mean_from_the_stack_with_no_layer": -0.117}, "r2SCAN": {"vacuum_step_hafnia_less_silica_eV": -0.226, "slab_gap_eV": 4.19, "highest_filled_state_shares": {"O": 0.95, "Si": 0.0, "Hf": 0.04, "P": 0.01}, "lowest_empty_state_shares": {"O": 0.42, "Si": 0.0, "Hf": 0.58, "P": 0.0}, "threshold_shift_V": -1.551, "largest_force_left_eV_per_angstrom": 0.061, "dopants": {"P": {"effective_coordination_number": 3.85, "oxygen_bond_angstrom": 1.532, "share_of_its_oxygens_on_Si": 0.29, "share_of_its_oxygens_on_Hf": 0.46}}, "Si_O_Si_bridges": 44, "oxygens_on_one_Si": 8, "O_O_bonds": 0}, "structure_from_the_learned_potentials": {"cell_angstrom": [10.5, 10.5, 31.0], "elements": "O O Si O Si Si Si O O O O Si O O O O O O O Si O Si O Si O Si Si O O Si O Si O O O O O Si O O Si O Si Si O O Si O O O O Si Si O O O Si O Si O O O O O O O O Si O Si Si O O O O O Hf O O Hf Hf Hf O O Hf O O O O O Hf O O Hf Hf Hf Hf O O O O O Hf O Hf O O O Hf O O O O O O O Hf Hf Hf Hf Hf O Hf Hf O O O O O O Hf O O Hf O O O Hf O O Hf O O O O P O O O O P O P O O P O O P O P O O O O O O P O O P O", "tags": "1010111001001001011010101001001001000011101110100000010011100111011000101121211111112112222112121211112112212112222211111121211111112111122111111111111111111111111111111111", "positions_angstrom": [[6.91, 3.58, 10.734], [4.858, 1.587, 7.761], [4.859, 6.71, 9.657], [4.294, 5.002, 6.839], [2.582, 1.878, 11.375], [6.789, 3.646, 12.344], [4.905, 7.896, 14.114], [9.667, 4.363, 6.244], [8.791, 8.791, 8.387], [1.032, 1.59, 11.024], [9.619, 6.216, 7.907], [8.195, 3.984, 6.864], [4.162, 5.693, 10.772], [8.882, 0.385, 5.292], [7.023, 5.058, 6.508], [2.975, 0.86, 12.547], [2.601, 3.229, 6.028], [7.156, 2.18, 12.951], [9.449, 3.03, 10.679], [2.325, 1.642, 6.129], [10.144, 9.24, 17.911], [7.65, 1.052, 6.138], [3.741, 8.92, 13.568], [9.894, 7.629, 8.643], [5.649, 7.183, 12.86], [5.708, 5.776, 7.096], [1.197, 8.036, 6.368], [2.518, 0.284, 14.918], [0.794, 8.129, 7.965], [0.125, 5.529, 6.813], [5.586, 7.94, 10.404], [8.999, 10.402, 8.393], [2.305, 1.253, 7.732], [3.475, 0.79, 17.164], [0.942, 1.291, 5.386], [7.701, 0.554, 7.69], [5.988, 5.991, 8.684], [3.509, 1.893, 8.638], [6.307, 9.671, 12.325], [7.925, 7.818, 11.555], [3.893, 4.696, 12.069], [0.524, 9.231, 5.515], [6.383, 8.153, 11.765], [6.339, 10.134, 13.892], [2.42, 9.038, 16.714], [8.339, 3.732, 8.461], [3.606, 0.038, 13.74], [3.242, 3.494, 8.648], [4.696, 9.592, 7.204], [5.389, 7.23, 6.434], [7.774, 2.646, 6.085], [4.857, 0.524, 6.503], [4.173, 8.086, 7.112], [8.587, 5.498, 10.431], [3.883, 7.493, 8.606], [3.593, 0.827, 5.52], [8.32, 3.971, 10.026], [6.036, 8.83, 14.821], [9.098, 6.779, 11.244], [1.544, 5.079, 7.473], [6.196, 0.616, 5.605], [5.074, 0.629, 14.113], [5.297, 4.12, 12.667], [10.148, 7.478, 10.245], [0.556, 6.672, 5.747], [9.313, 0.486, 9.895], [2.94, 3.435, 11.692], [10.387, 0.167, 5.872], [2.803, 8.039, 6.251], [2.924, 4.26, 7.243], [9.924, 1.528, 10.988], [10.269, 0.291, 7.483], [5.146, 2.754, 22.181], [6.032, 4.658, 19.632], [6.151, 4.538, 23.884], [3.214, 7.423, 20.624], [1.876, 6.284, 24.861], [5.166, 6.336, 22.236], [7.799, 6.325, 21.364], [1.586, 5.951, 20.711], [4.735, 6.174, 19.942], [3.733, 0.571, 19.217], [0.786, 1.735, 21.564], [8.504, 8.119, 22.992], [9.561, 1.036, 24.638], [3.489, 4.712, 21.073], [9.445, 7.304, 16.518], [6.15, 1.038, 23.891], [8.347, 2.785, 24.985], [3.206, 8.036, 24.822], [7.039, 6.29, 23.266], [4.545, 9.202, 18.706], [6.267, 7.281, 19.468], [1.876, 9.782, 24.864], [4.085, 8.002, 22.981], [7.04, 2.787, 23.266], [2.305, 2.959, 20.73], [8.345, 6.28, 24.981], [7.281, 9.314, 21.101], [1.278, 6.723, 18.71], [7.484, 2.863, 21.328], [9.996, 9.764, 20.953], [9.563, 4.536, 24.626], [2.139, 9.724, 19.625], [5.958, 2.681, 20.053], [3.202, 1.034, 24.812], [0.125, 2.778, 23.922], [1.79, 4.326, 19.256], [7.04, 9.788, 23.269], [8.651, 4.339, 22.895], [2.724, 6.291, 23.021], [8.345, 9.782, 24.992], [0.124, 6.283, 23.925], [0.124, 9.782, 23.934], [6.149, 8.038, 23.893], [0.836, 4.531, 25.698], [4.137, 4.57, 23.027], [4.181, 1.056, 23.013], [6.545, 9.348, 19.222], [7.862, 5.537, 19.446], [1.945, 5.076, 17.43], [4.008, 2.619, 19.422], [9.562, 8.036, 24.634], [9.095, 8.063, 21.059], [3.204, 4.538, 24.81], [3.708, 6.265, 18.21], [3.177, 0.995, 21.175], [2.499, 9.636, 22.924], [5.681, 0.688, 19.775], [1.469, 1.67, 19.005], [2.702, 8.102, 18.56], [5.005, 9.766, 22.501], [0.836, 1.036, 25.708], [9.652, 3.114, 21.472], [7.997, 5.422, 17.307], [1.01, 0.632, 16.764], [0.335, 7.234, 21.401], [1.875, 2.783, 24.859], [0.835, 8.03, 25.706], [8.544, 1.115, 22.926], [1.259, 10.327, 21.359], [9.333, 4.445, 20.0], [0.901, 4.266, 21.628], [2.822, 2.846, 23.011], [9.347, 1.71, 20.011], [3.166, 5.712, 14.935], [3.513, 1.378, 10.143], [8.891, 5.551, 14.946], [7.917, 4.653, 12.969], [9.358, 1.092, 12.482], [8.582, 1.646, 18.727], [9.744, 2.018, 17.643], [2.412, 0.018, 16.425], [10.444, 5.047, 16.888], [10.453, 4.102, 13.416], [9.205, 5.753, 16.475], [9.668, 6.37, 12.718], [1.903, 6.338, 15.472], [8.433, 1.55, 13.675], [1.458, 3.065, 16.923], [9.355, 5.043, 13.516], [8.993, 7.316, 19.06], [3.446, 4.533, 15.838], [7.484, 2.712, 18.591], [3.168, 5.441, 13.367], [7.805, 0.213, 14.223], [7.959, 0.308, 18.484], [0.815, 1.936, 17.657], [4.354, 6.758, 15.097], [7.605, 8.612, 17.542], [9.071, 8.263, 17.758], [9.001, 2.343, 14.745]]}, "structure_after_r2SCAN": {"cell_angstrom": [10.5, 10.5, 31.0], "elements": "O O Si O Si Si Si O O O O Si O O O O O O O Si O Si O Si O Si Si O O Si O Si O O O O O Si O O Si O Si Si O O Si O O O O Si Si O O O Si O Si O O O O O O O O Si O Si Si O O O O O Hf O O Hf Hf Hf O O Hf O O O O O Hf O O Hf Hf Hf Hf O O O O O Hf O Hf O O O Hf O O O O O O O Hf Hf Hf Hf Hf O Hf Hf O O O O O O Hf O O Hf O O O Hf O O Hf O O O O P O O O O P O P O O P O O P O P O O O O O O P O O P O", "tags": "1010111001001001011010101001001001000011101110100000010011100111011000101121211111112112222112121211112112212112222211111121211111112111122111111111111111111111111111111111", "positions_angstrom": [[6.924, 3.571, 10.721], [4.858, 1.587, 7.761], [4.855, 6.706, 9.664], [4.294, 5.002, 6.839], [2.607, 1.83, 11.386], [6.797, 3.631, 12.335], [4.968, 7.84, 14.12], [9.667, 4.363, 6.244], [8.791, 8.791, 8.387], [1.048, 1.552, 11.06], [9.619, 6.216, 7.907], [8.195, 3.984, 6.864], [4.163, 5.67, 10.757], [8.882, 0.385, 5.292], [7.023, 5.058, 6.508], [3.055, 0.786, 12.509], [2.601, 3.229, 6.028], [7.159, 2.163, 12.931], [9.466, 2.994, 10.657], [2.325, 1.642, 6.129], [10.137, 9.189, 17.87], [7.65, 1.052, 6.138], [3.8, 8.863, 13.57], [9.894, 7.629, 8.643], [5.725, 7.155, 12.855], [5.708, 5.776, 7.096], [1.197, 8.036, 6.368], [2.489, 0.227, 14.862], [0.794, 8.129, 7.965], [0.125, 5.529, 6.813], [5.554, 7.946, 10.417], [8.999, 10.402, 8.393], [2.305, 1.253, 7.732], [3.444, 0.746, 17.105], [0.942, 1.291, 5.386], [7.701, 0.554, 7.69], [5.988, 5.991, 8.684], [3.509, 1.893, 8.638], [6.35, 9.66, 12.342], [7.928, 7.816, 11.453], [3.899, 4.669, 12.058], [0.524, 9.231, 5.515], [6.4, 8.152, 11.755], [6.367, 10.104, 13.919], [2.379, 8.995, 16.666], [8.339, 3.732, 8.461], [3.633, -0.021, 13.743], [3.242, 3.494, 8.648], [4.696, 9.592, 7.204], [5.389, 7.23, 6.434], [7.774, 2.646, 6.085], [4.857, 0.524, 6.503], [4.173, 8.086, 7.112], [8.636, 5.475, 10.42], [3.883, 7.493, 8.606], [3.593, 0.827, 5.52], [8.341, 3.953, 10.031], [6.093, 8.781, 14.825], [9.114, 6.775, 11.226], [1.544, 5.079, 7.473], [6.196, 0.616, 5.605], [5.089, 0.578, 14.156], [5.307, 4.102, 12.653], [10.177, 7.473, 10.235], [0.556, 6.672, 5.747], [9.333, 0.465, 9.891], [2.967, 3.389, 11.684], [10.387, 0.167, 5.872], [2.803, 8.039, 6.251], [2.924, 4.26, 7.243], [9.94, 1.5, 10.997], [10.269, 0.291, 7.483], [5.132, 2.711, 22.114], [6.02, 4.618, 19.588], [6.139, 4.493, 23.813], [3.209, 7.391, 20.563], [1.864, 6.24, 24.79], [5.157, 6.291, 22.174], [7.791, 6.268, 21.299], [1.582, 5.901, 20.677], [4.737, 6.134, 19.892], [3.727, 0.523, 19.161], [0.775, 1.673, 21.508], [8.491, 8.075, 22.919], [9.549, 0.991, 24.568], [3.476, 4.672, 21.016], [9.444, 7.26, 16.465], [6.137, 0.993, 23.821], [8.335, 2.741, 24.915], [3.194, 7.991, 24.752], [7.027, 6.246, 23.195], [4.528, 9.16, 18.63], [6.252, 7.253, 19.412], [1.864, 9.737, 24.794], [4.074, 7.964, 22.92], [7.028, 2.742, 23.196], [2.294, 2.906, 20.687], [8.333, 6.235, 24.91], [7.275, 9.271, 21.022], [1.276, 6.67, 18.668], [7.466, 2.825, 21.26], [9.982, 9.719, 20.889], [9.551, 4.492, 24.555], [2.125, 9.684, 19.557], [5.942, 2.638, 19.992], [3.19, 0.989, 24.741], [0.113, 2.733, 23.852], [1.789, 4.278, 19.21], [7.028, 9.743, 23.198], [8.646, 4.283, 22.823], [2.707, 6.244, 22.947], [8.333, 9.737, 24.921], [0.112, 6.239, 23.854], [0.111, 9.737, 23.863], [6.137, 7.993, 23.822], [0.824, 4.486, 25.628], [4.13, 4.528, 22.966], [4.169, 1.011, 22.948], [6.533, 9.31, 19.149], [7.859, 5.472, 19.391], [1.965, 5.018, 17.41], [3.99, 2.566, 19.369], [9.549, 7.991, 24.564], [9.094, 8.02, 20.996], [3.192, 4.493, 24.74], [3.7, 6.212, 18.16], [3.164, 0.936, 21.114], [2.493, 9.587, 22.86], [5.674, 0.642, 19.711], [1.428, 1.628, 18.952], [2.683, 8.06, 18.516], [4.998, 9.722, 22.431], [0.824, 0.991, 25.637], [9.639, 3.046, 21.41], [8.018, 5.349, 17.251], [0.976, 0.598, 16.699], [0.336, 7.2, 21.35], [1.863, 2.738, 24.788], [0.823, 7.986, 25.635], [8.544, 1.089, 22.85], [1.244, 10.272, 21.293], [9.331, 4.386, 19.934], [0.884, 4.209, 21.568], [2.812, 2.799, 22.946], [9.303, 1.645, 19.946], [3.194, 5.677, 14.913], [3.512, 1.349, 10.124], [8.907, 5.494, 14.908], [7.924, 4.645, 12.931], [9.344, 1.056, 12.469], [8.554, 1.606, 18.653], [9.722, 2.002, 17.583], [2.374, -0.028, 16.377], [10.476, 5.019, 16.824], [10.469, 4.111, 13.307], [9.225, 5.711, 16.437], [9.647, 6.392, 12.714], [1.95, 6.34, 15.426], [8.436, 1.545, 13.664], [1.45, 3.021, 16.864], [9.364, 5.033, 13.476], [8.986, 7.26, 19.001], [3.46, 4.474, 15.778], [7.459, 2.677, 18.519], [3.182, 5.431, 13.332], [7.819, 0.221, 14.246], [7.935, 0.275, 18.366], [0.791, 1.903, 17.6], [4.42, 6.68, 15.071], [7.601, 8.552, 17.474], [9.062, 8.218, 17.708], [9.027, 2.369, 14.697]]}, "run_times": ["melt and quench of 2 cells with the learned potential PET-MAD, 64 runs (172 atoms): 2,562 to 6,478 s each on 4 vCPUs (AMD EPYC, Intel Xeon).", "r²SCAN relaxation, 127 runs (172 atoms): 106 to 929 s each on 16 vCPUs (AMD EPYC, Intel Xeon).", "HSE06 single point, 4 runs (172 atoms): 365 to 768 s each on 16 vCPUs (AMD EPYC, Intel Xeon)."]}